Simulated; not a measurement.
{"step": "CH3CO* → CH3C* + O*", "face": "CoSi₂(110)", "about": "Part of a network of reactions for the thermal atomic layer deposition of CoSi2 on itself. The slab was cut from the crystal at rev-vdW-DF2's lattice (a = 5.349 Å), and is 7.6 Å thick, with its lowest 60% of atoms held and Co and Si outermost. In rev-vdW-DF2 its surface energy is 16% above that of the lowest face that was tried, (111), at chemical potentials midway between those of the film's equilibria with its two neighbouring solids. In rev-vdW-DF2's tests of this slab with Cl, CO and an adatom, a finer k-mesh than the energies' moved an energy of adsorption by up to 0.03 eV (1.8%), a wider cell (where the site was the same) by 0.02 eV (1.3%), and more held layers by 0.03 eV (1.8%), where the percentages are of those energies' mean size.", "method": "Plane-wave PAW DFT in our DFT code. rev-vdW-DF2 made the structures and vibrations, from starts that learned potentials proposed, and r²SCAN+rVV10, optB88-vdW and RPBE are single points on those structures. optB88-vdW is close kin to rev-vdW-DF2, so their agreement shows little, and RPBE has no dispersion, so it binds large fragments too weakly. A star marks what is adsorbed. Each fragment is alone in its cell on a clean face, where a film that grows is crowded and rough. Energies are electronic, with no zero-point energy unless they say so. The slab is Co30Si60, with its lowest 54 atoms held, in a cell of 1.21 nm² by 25 Å, with a dipole correction. Its k-mesh is 2×2 shifted for structures and 3×3 shifted for energies, which are extrapolated from a Gaussian smearing of 0.2 eV. Each energy had a search for lower electronic states. rev-vdW-DF2's also tested for a magnet, and the other methods have spin only where it found one. Wavenumbers are with the slab held still, so by the reduced mass the stretch of a bond to one of its atoms is too low, by up to about half where that atom is much the lighter. Reactants and products are each at their lowest found, and apart, from runs that aren't among those timed here. Atoms count as bonded within 1.22 times the sum of their covalent radii plus 0.1 Å, and hollows of different stacking aren't told apart.", "search": "The learned potential PET-MAD began 18 scans and 40 guesses with the bonds half made, and refined the lowest, which it also tried at 24 other places. Another learned potential climbed from 32 copies of the lowest tops. DFT tried 1 of the lowest paths, and a lower one may exist. Moves between sites and conformers are taken to be faster than the step. One calculator jumped between all these structures, which is the likely cause of any warning on its trajectory's energy.", "known_errors": ["Against 15 barriers of small molecules on Ru, Rh, Ir and NiAl, derived from measurements (three are those of functionals that match molecular beams, one of them RPBE), the mean absolute error was 0.41 eV (46% of the mean size) in rev-vdW-DF2, 0.50 (55%) in r²SCAN+rVV10, 0.35 (39%) in optB88-vdW and 0.16 (18%) in RPBE. On average rev-vdW-DF2 put the 7 from the gas 0.56 eV (77%) too low, the 5 splittings on the surface 0.29 eV (31%) too low and the 3 recombinations 0.28 eV (22%) too high. In rev-vdW-DF2, 29 differences between them of over 0.2 eV (0.87 on average) were 58% off, and 86% had the right sign. So rev-vdW-DF2 missed our pass mark (0.2 eV and 25%, with differences under 50% off and 85% right in sign). RPBE met it. Trends between faces are barely tested. No measured case had a halogen, a precursor or a large ligand, or was on Mo or a silicide.", "A random 162 steps were searched again on PET-MAD alone, about three times as hard and from another seed. In rev-vdW-DF2 its top was over 0.1 eV lower (about 14% of a typical barrier) in 24, and that much higher in 11. Only 10 of the lower ones were converged saddles that lead to the products, and those were at most 0.5 eV lower.", "As a test of the program alone, VASP made r²SCAN+rVV10 single points on the same structures for 1099 steps of smaller fragments without spin. Its barriers differed from our DFT code's by a mean 0.004 eV (0.6% of their mean size), and by at most 0.03."], "outcome": "The top is a saddle that was converged on DFT's forces, with a negative curvature along its mode. DFT relaxations from its two sides gave the structures before and after it. Those could stop at 0.05 eV/Å, so either may be a shelf and no true minimum.", "top_above_the_reactants_eV": {"rev-vdW-DF2": 0.56, "r²SCAN+rVV10": 0.64, "optB88-vdW": 0.57, "RPBE": 0.69, "range": "0.13 eV, 21% of their mean size (0.08 eV without RPBE)"}, "reaction_energy_eV": {"rev-vdW-DF2": -1.15, "r²SCAN+rVV10": -1.34, "optB88-vdW": -1.16, "RPBE": -1.11, "range": "0.23 eV, 19% of their mean size (0.19 eV without RPBE)", "signs": "agree"}, "rates": {"about": "By transition-state theory, at kT/h over the highest in free energy of the top and the two sides, with no tunnelling, diffusion or count of equivalent paths. Where two fragments meet, a constant is per site, and is to be multiplied by both coverages. The adsorbate's atoms vibrate harmonically on a rigid slab, with imaginary modes and those under 50 cm⁻¹ raised to that, which understates the entropy of what is loosely bound.", "°C": [200, 300, 400], "forward": {"rev-vdW-DF2_zero_point_change_to_the_top_eV": -0.06, "rev-vdW-DF2_prefactor_over_the_top_at_300_°C_per_s": "2.2e+12", "log10_rate_constant_per_s": {"rev-vdW-DF2": [7.1, 8.0, 8.7], "r²SCAN+rVV10": [6.2, 7.3, 8.1], "optB88-vdW": [7.0, 7.9, 8.6], "RPBE": [5.6, 6.8, 7.7], "range": [1.5, 1.2, 1.0], "range_without_RPBE": [0.9, 0.7, 0.6]}}, "backward": {"rev-vdW-DF2_zero_point_change_to_the_top_eV": -0.03, "rev-vdW-DF2_prefactor_over_the_top_at_300_°C_per_s": "2.3e+12", "log10_rate_constant_per_s": {"rev-vdW-DF2": [-5.5, -2.4, -0.2], "r²SCAN+rVV10": [-8.4, -4.7, -2.2], "optB88-vdW": [-5.7, -2.5, -0.3], "RPBE": [-6.5, -3.2, -0.9], "range": [2.9, 2.3, 2.0], "range_without_RPBE": [2.9, 2.3, 2.0]}}}, "in_rev-vdW-DF2": {"apart": {"CH3CO*": "C to 1 Si; O to 1 Si", "CH3C*": "C to 2 Co and 2 Si", "O*": "O to 2 Si"}, "along_the_path": {"before": {"eV_against_the_top_on_the_structures_mesh": -0.27, "parting_C5–O6_Å": 1.4, "bonded": "C to 1 Co and 1 Si; O to 1 Si"}, "top": {"eV_against_the_top_on_the_structures_mesh": 0.0, "parting_C5–O6_Å": 1.73, "bonded": "C to 1 Co and 1 Si; O to 2 Si"}, "after": {"eV_against_the_top_on_the_structures_mesh": -1.19, "parting_C5–O6_Å": 3.1, "bonded": "C to 1 Co and 1 Si; O to 2 Si"}}, "at_the_top": {"bonds_to_the_slab_Å": {"C5–Co(s)": [1.91], "C5–Si(s)": [1.96], "O6–Si(s)": [1.79, 1.86]}, "own_bonds_Å": {"C1–H2": 1.1, "C1–H3": 1.1, "C1–H4": 1.1, "C1–C5": 1.49, "C5–O6": 1.73}, "bader_charge_e": -1.82, "bader_charges_e": {"C1": 0.06, "H2": 0.03, "H3": 0.03, "H4": 0.03, "C5": -0.59, "O6": -1.36}, "work_function_eV": {"clean": 5.09, "with_it": 4.79}, "d_band_centre_of_the_bonded_atoms_when_clean_eV": -1.17, "largest_move_of_a_slab_atom_Å": 0.26, "wavenumbers_cm-1": "318i 134 187 236 282 299 422 464 529 958 997 1098 1341 1396 1416 2913 2976 2994", "structure_Å": "C1 0.00 0.00 2.72; H2 -0.86 -0.46 3.23; H3 0.90 -0.58 2.98; H4 0.12 1.03 3.10; C5 -0.17 -0.03 1.24; O6 -1.59 0.94 1.05; Co(s) 1.12 0.68 0.02; Si(s) 0.27 -1.58 0.13; Si(s) -3.16 0.88 0.05; Si(s) -0.71 1.99 -0.09"}}, "run_times": ["a search for a fragment's poses with the learned potential PET-MAD (96 atoms): 1,268 s on 16 vCPUs (Intel Xeon).", "a search for a step's saddles with the learned potential PET-MAD (96 atoms): 721 s on 16 vCPUs (AMD EPYC).", "rev-vdW-DF2 search for a saddle and its ends in our DFT code, with the learned potential PET-MAD choosing the steps (96 atoms): 782 s on 16 vCPUs (Intel Xeon).", "rev-vdW-DF2 relaxation of a slab in our DFT code (90 atoms): 25 s on 16 vCPUs (AMD EPYC).", "rev-vdW-DF2 single point on a slab in our DFT code, with a search for lower electronic states, 3 runs (90 to 96 atoms): 59 to 470 s each on 16 vCPUs (AMD EPYC, Intel Xeon).", "r²SCAN+rVV10 single point on a slab in our DFT code, with a search for lower electronic states, 2 runs (90 to 96 atoms): 132 to 407 s each on 16 vCPUs (AMD EPYC, Intel Xeon).", "optB88-vdW single point on a slab in our DFT code, with a search for lower electronic states, 2 runs (90 to 96 atoms): 52 to 154 s each on 16 vCPUs (AMD EPYC, Intel Xeon).", "RPBE single point on a slab in our DFT code, with a search for lower electronic states, 2 runs (90 to 96 atoms): 38 to 50 s each on 16 vCPUs (AMD EPYC).", "searches for saddles and their ends with a learned potential, and not DFT (96 atoms): 19 s on one shared H100.", "rev-vdW-DF2 force constants of an adsorbate by finite differences in our DFT code (96 atoms): 879 s on 16 vCPUs (AMD EPYC)."]}